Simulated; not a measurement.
{"formula": "Sb2S3", "space_group": "C2/m", "property": "point defect", "of": {"defect": "F on S's site", "site": ["S", "4i", 0.4301, 0, 0.1468]}, "method": {"name": "r²SCAN+rVV10 supercell at one k-point, searched from several starting structures in PBEsol, corrected for its size, and set against HSE06's band edges", "program": "VASP 6.6.1, with our DFT code for the band edges and the permittivity, and pydefect 0.10.1 for the correction", "known_error": "Twenty donors' levels were 0.15 eV from measured ones on average, but the seven deeper than 0.1 eV were 0.4 off and the worst 1.4; formation energies were 0.5 eV off for Schottky and Frenkel pairs, nearly all in halides, and a like calculation of neutral oxygen vacancies was 0.8 eV off."}, "notes": ["Only the nearest neighbours are listed, so longer bonds may be left out.", "The remaining notes are on the crystal's structure and ground state.", "The gap in r²SCAN+rVV10 is typically 20 to 30% too narrow, by our tests."], "caution": "The crystal's structure or ground state is in some doubt; see the notes after the results.", "values": {"host_band_gap_eV": 1.76, "stable_charges": [1, -1], "further_charges_may_be_stable": true, "transition_levels": [{"charges": "+1/-1", "above_valence_band_eV": 1.35, "below_conduction_band_eV": 0.41}], "formation_energy_with_fermi_level_at_valence_band_top_eV": {"+1": -0.5, "0": 0.89, "-1": 2.21}, "formation_energy_with_fermi_level_in_mid_gap_eV": 0.39, "growth_for_these_energies": {"favours_the_defect": "most", "chemical_potentials_from_elements_at_0_K_eV": {"F": -3.33, "S": -0.44}, "in_equilibrium_with": ["solid SbF₃ from the Materials Project", "solid SbS (structure by analogy)"]}, "capture_of_a_carrier": {"charge_before": -1, "captures": "hole", "zero_phonon_line_eV": 1.31, "relaxation_energy_eV": 0.73, "mean_phonon_energy_meV": 14, "huang_rhys_factor": 50.8, "classical_barrier_to_nonradiative_capture_eV": 0.12, "emission_peak_if_radiative_eV": 0.58, "emission_width_at_300_K_eV": 0.46}}, "structure": {"cell": {"a": 14.374, "b": 3.793, "c": 9.482, "beta": 97.82}, "sites": [["Sb", "4i", 0.0068, 0, 0.2928], ["Sb", "4i", 0.2461, 0, 0.6832], ["S", "4i", 0.1509, 0, 0.1715], ["S", "4i", 0.3533, 0, 0.5034], ["S", "4i", 0.4301, 0, 0.1468]], "relaxed_in": "r²SCAN+rVV10", "starting_structure": "a guess, made by putting other elements into another crystal's structure, and relaxing or resizing it with learned potentials"}, "ground_state": {"method": "r²SCAN+rVV10", "program": "our DFT code", "energy_above_hull_meV_per_atom": 41, "magnetic_order": "none"}, "notes_on_the_results": {"notes": ["Charges from +1 to −1 were calculated, in a supercell of 50 atoms whose images lie 9.5 Å apart. There, at one mean-value k-point, away from Γ, VASP relaxed twelve defect structures with PBEsol, and then, with r²SCAN+rVV10, the best at each charge that the defect held. A relaxation stops, often at its first step in the second functional, once it is predicted to gain under 4 meV more in the first or 8 meV in the second, and that gain is counted. One that runs out of steps may have up to 50 meV left. The size correction (after Kumagai and Oba) uses a static permittivity of 7 to 92 by axis. Of three sites it is on the one that is lowest at a charge of +1, by 0.17 and 0.21 eV in PBEsol. Its other charges were started only there, and on another site its levels may differ.", "Aligned by the mean electrostatic potential, HSE06's valence-band top lies 0.26 eV below r²SCAN+rVV10's, and its conduction-band bottom 0.16 eV above r²SCAN+rVV10's, whose gap is 1.34 eV with the supercell's settings. These values leave out spin–orbit coupling, which narrows the ground state's gap by 0.04 eV. Unless it is said below, a deep level stays put while those edges move, so its depth changes by that edge's shift.", "The level (+1/−1) takes more than one electron at once, but there the charge 0 lies 0.04 eV higher, so near that a negative U isn't shown.", "At a charge of +1, it has 1 Sb at 1.99 Å, where S had 2 Sb at 2.51 Å (of which 1 Sb is now 2.99 Å away), and lies 0.7 Å off the site. At a charge of −1, it has 1 Sb at 1.97 Å, where S had 2 Sb at 2.51 Å (of which 1 Sb is now 3.42 Å away), and lies 0.8 Å off the site.", "At a charge of −1 the defect can capture a hole from the valence-band top, which frees 1.31 eV. The atoms then move, by 8.9 amu^½ Å in mass-weighted distance, and give 0.73 eV to phonons, so the emission peaks at 0.58 eV. Of that relaxation, 0.08 eV is the correction for the cell's size, mostly for the ions' polarisation beyond it. The motion and its forces are only those within the cell. By the forces that set off that motion, the phonons' mean energy is 14 meV, and so the Huang–Rhys factor is 51. That makes the band 0.24 eV wide at half its height in the cold, and 0.46 eV at 300 K. The two states' parabolas cross 0.12 eV up, which is the classical barrier to capture without light. Any error in HSE06's gap passes into these energies. This capture is at the level (0/−1), 1.31 eV above the valence-band top and 0.45 eV below the conduction-band bottom. That isn't among the levels above, since the state at a charge of 0 misses being stable by 0.04 eV where it comes nearest. In that state, with one unpaired electron and 61% of the atoms' spin on one Sb, it has 1 Sb at 1.98 Å, where S had 2 Sb at 2.51 Å (of which 1 Sb is now 3.17 Å away), and lies 0.8 Å off the site. Stiff modes rule the phonons' mean energy, so the Huang–Rhys factor is a lower bound. In our tests in GaN, this method's emission peaks were 0.15 to 0.9 eV too low.", "F₂ is taken as no richer than at 1000 K and 1 bar, and all else is at 0 K. With the Fermi level less than 0.50 eV above the valence-band top its energy is below zero, so it would form until it had pushed the Fermi level back.", "The remaining notes are on the crystal's structure and ground state.", "Started from a learned potential's guess instead, DFT relaxes the crystal into another form, with space group C2/m and 24.91 Å³ per atom, which is 13 meV per atom lower.", "The crystal lies 41 meV per atom above another structure of this formula, one from the Materials Project in space group Pnma."]}, "run_times": {"this_property": ["Our DFT code, r²SCAN single point, 2 runs (10 atoms): 8 s (40 k-points) and 14 s (144 k-points) on 4 vCPUs (AMD EPYC).", "Our DFT code, r²SCAN single point with band energies (10 atoms, 40 k-points, bands at 98 k-points): 8 s on 16 vCPUs (AMD EPYC).", "Our DFT code, r²SCAN single point with band energies, 4 runs (10 atoms): from 8 s (40 k-points, bands at 10 k-points) to 21 s (80 k-points, bands at 4 k-points) on 4 vCPUs (AMD EPYC), summing to 55 s.", "Our DFT code, HSE06 single point with band energies (10 atoms, 60 k-points, bands at 6 k-points): 2.8 min on 16 vCPUs (AMD EPYC).", "Our DFT code, r²SCAN DFPT Γ-point phonons, permittivity and Born charges with their ground state (10 atoms, 108 k-points, further k-points of its own for the field's response): 50 s on 16 vCPUs (AMD EPYC).", "Our DFT code, r²SCAN DFPT Γ-point phonons with their ground state (10 atoms, 432 k-points): 79 s on 16 vCPUs (AMD EPYC).", "pydefect, finite-size charge corrections, 14 runs: 3 to 4 s each on 4 vCPUs (AMD EPYC), summing to 47 s.", "Its runs, timed or not, include those on the perfect crystal, and any on an element, but not those behind its hull of competing phases."]}}